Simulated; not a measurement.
{"formula": "MgMnO4", "space_group": "C222_1", "property": "plasma frequency and Fermi velocity", "method": {"name": "r²SCAN+U (U = 1.7 eV on Mn)", "program": "The DFT code and BoltzTraP2 26.3.1", "known_error": "In our tests on 28 metals, its plasma frequencies missed the measured ones by 13% in the median and were mostly too high, most of all in the magnets Fe and FeSn, at 1.7 and 2.6 times the measured."}, "notes": ["BoltzTraP2 interpolated the bands from 594 irreducible k-points. The sums over the Fermi surface are at 300 K, without spin–orbit coupling. The plasma frequency is Drude's, unscreened. All electrons are taken to have one mean free path λ, which isn't calculated. Correlations that make electrons heavier are left out.", "These figures depend on the U, and this method can leave a real Mott insulator metallic.", "These are the figures of the magnetic order that is given, and can change much with that order.", "The remaining notes are on the crystal's structure and ground state.", "r²SCAN+U can choose the wrong magnetic order, or give one to a crystal that really has none.", "With a U, an order of the d orbitals can distort a crystal far more than it really does."], "caution": "Some of these results are doubtful; see the notes after them.", "structure": {"cell": {"a": 5.45, "b": 8.261, "c": 6.351}, "sites": [["Mg", "4a", 0.0038, 0, 0], ["Mn", "4b", 0, 0.36, 0.25], ["O", "8c", 0.0004, 0.2482, 0.4577], ["O", "8c", 0.2466, 0.0255, 0.7481]], "relaxed_in": "r²SCAN+U (U = 1.7 eV on Mn)", "starting_structure": "a calculated one, made by putting other elements into a structure from the Materials Project or the Crystallography Open Database and relaxing it with the learned potential PET-OMat"}, "values": {"plasma_frequency_eV": 0.45, "rms_fermi_velocity_1e5_m_per_s": 0.9, "resistivity_times_mean_free_path_1e-16_ohm_m2": 232, "lowest_plasma_frequency_eV": 0.4, "highest_plasma_frequency_eV": 0.53, "resistivity_times_mean_free_path_along_best_axis_1e-16_ohm_m2": 184, "resistivity_times_mean_free_path_along_worst_axis_1e-16_ohm_m2": 289, "spin_polarisation_of_current_percent": 100}, "ground_state": {"method": "r²SCAN+U", "program": "dft", "energy_above_hull_meV_per_atom": 256, "magnetic_order": "ferromagnetic"}, "notes_on_the_results": {"notes": ["The plasma frequency is 0.53 eV along a, 0.42 along c and 0.40 along b, with a root mean square of 0.45.", "The resistivity times λ is 184 × 10⁻¹⁶ Ω m² along a, 247 along c and 289 along b, with a harmonic mean of 232.", "The mean plasma frequency is 0.45 eV for the majority spin and 0.00 eV for the minority spin, which add in squares. In these sums the two spins have 0.12 and 0.00 states per eV and atom. With one relaxation time, the current's spin polarisation is 100%, in favour of the majority spin.", "In this method it has few carriers, whose number rests on a slight overlap of the bands, so these figures are only rough.", "The remaining notes are on the crystal's structure and ground state.", "The crystal's structure is within 0.1 Å of space group Cmcm.", "The crystal's relaxation began in space group Cmcm with 12 atoms in the primitive cell, and didn't keep that symmetry.", "The gap depends on the magnetic order: on the k-points of the final runs in r²SCAN+U, an order with opposed spins at +14.9 meV per Mn has a gap of about 0.4 eV, where the given order has none.", "The crystal comes out as a metal with its U, which suits insulators: a U favours moments, and an order of charges or orbitals that would open a gap can be missed."]}, "run_times": {"this_property": ["r²SCAN+U single point with band energies, 5 runs (12 atoms, 720 k-points, spin-polarised): from 25 s (bands at 90 k-points) to 51 s (bands at 320 k-points) on 16 vCPUs (AMD EPYC), summing to 3.6 min.", "BoltzTraP2, band interpolation and Boltzmann transport, 3 runs (12 atoms, 4 bands): from 3 s (90 irreducible k-points) to 6 s (594 irreducible k-points) on 4 vCPUs (AMD EPYC), summing to 12 s.", "Together these used 58 vCPU-minutes."]}}